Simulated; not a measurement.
{"formula": "Sm3CuSnS7", "space_group": "P6_3", "property": "large polarons", "method": {"name": "r²SCAN, by Fröhlich's model and Feynman's solution of it, from the band masses, the Born charges and the vibrations at Γ", "program": "our DFT code", "known_error": "In our tests on six simple semiconductors and halides, the electrons' coupling lay within 20% of the value that follows from measurements in five (listed by Devreese, arXiv:cond-mat/0004497) and was half of it in CuCl (whose measured phonon we took from memory), and holes, edges of d or f bands and compounds of Pb, Bi or Po weren't tested; none of those tests used our PAW files with 4f in the core."}, "notes": ["Spin–orbit coupling is left out. Where an edge is made of the levels of Sn, other than s levels, it can change that carrier's mass severalfold, and the other values change with the mass.", "With 4f held in the core, the band edges are those of the other electrons, and the real crystal may have a 4f level between them.", "Masses are in electron masses, at the polar phonons' energy from each band edge, and α is the Fröhlich coupling. The model leaves out short-range forces, which can trap a carrier whatever its α.", "Here k is in the reciprocal vectors of the cell that is given.", "The remaining notes are on the crystal's structure and ground state.", "Sm is calculated as trivalent, with its 4f electrons held in the core, so their moment and levels are left out. Its PAW file is pslibrary's, regenerated with an added f projector that was set by agreement with VASP.", "Sm's empty 4f level may really lie below the conduction band, and narrow the gap.", "r²SCAN puts Cu's and Ag's filled d levels too high, so such a compound's gap is typically 0.6 to 1.1 eV too narrow, and can close.", "The ground state's values with spin–orbit coupling are our DFT code's without it, plus the changes that VASP finds in r²SCAN, since our DFT code can't add it with our PAW files that hold 4f electrons in the core."], "structure": {"cell": {"a": 9.921, "c": 6.256}, "sites": [["Sm", "6c", 0.1484, 0.3596, 0], ["Cu", "2a", 0, 0, 0.0981], ["Sn", "2b", "1/3", "2/3", 0.4317], ["S", "2b", "1/3", "2/3", 0.8114], ["S", "6c", 0.0851, 0.5645, 0.2585], ["S", "6c", 0.1103, 0.2574, 0.5715]], "relaxed_in": "r²SCAN", "starting_structure": "a calculated one from the Materials Project"}, "values": {"electron_frohlich_coupling": 1.54, "electron_polaron_binding_meV": 51, "electron_polaron_mass_m_e": 1.2, "hole_frohlich_coupling": 1.6, "hole_polaron_binding_meV": 52, "hole_polaron_mass_m_e": 1.4, "mean_longitudinal_polar_phonon_meV": 32}, "ground_state": {"method": "r²SCAN", "program": "our DFT code", "energy_above_hull_meV_per_atom": 0, "magnetic_order_without_4f_moments": "none"}, "notes_on_the_results": {"notes": ["ε∞ is 7.08 and ε₀ is 15.0, and 1/ε∞ − 1/ε₀, as a mean over directions, is 0.0745. The longitudinal polar modes that screen most lie between 16 and 45 meV.", "Electrons, at a point near k = (0, 0, 0.35): the conductivity mass is 0.84, and α uses ⟨√m⟩² = 0.99. Summed over the polar modes, α is 1.54, and with a mean phonon of 32 meV the length √(ħ/2mω) is 10.9 Å. The polaron is bound by 50.8 meV, and its mass is 1.2. With the band's anisotropy, the coupling is taken to add to the polaron's mass as α = 1.87 would in a round band. By direction and band, the masses run from about 0.41 to 1.8 or more, so one mass stands for them only roughly.", "Holes, at a point near k = (0, 0, 0.35): the conductivity mass is 0.99, and α uses ⟨√m⟩² = 1.0. Summed over the polar modes, α is 1.60, and with a mean phonon of 32 meV the length √(ħ/2mω) is 10.6 Å. The polaron is bound by 52.4 meV, and its mass is 1.4."]}, "run_times": {"this_property": ["Our DFT code, r²SCAN DFPT Γ-point phonons, permittivity and Born charges with their ground state (24 atoms, 45 k-points, 288-point k-mesh for the field's response in a reduced basis): 22 min on 16 vCPUs (AMD EPYC).", "Our DFT code, r²SCAN single point with band energies (24 atoms, 36 k-points, bands at 64 k-points): 25 s on 16 vCPUs (AMD EPYC).", "Our DFT code, r²SCAN single point with band energies (24 atoms, 36 k-points, bands at 1 k-point): 28 s on 4 vCPUs (Intel Xeon).", "Together these used 6.0 vCPU-hours."]}}